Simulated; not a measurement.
{"material": "amorphous Hf₅₈Ta₂₈Zr₉Al₅ oxide", "family": "amorphous high-κ oxides", "design": {"base": "Hf", "second": "Ta", "second_percent": 28, "third": "Al", "third_percent": 5, "fourth": "Zr", "fourth_percent": 9, "nitrogen": 0}, "nominal_atomic_percent": {"Al": 1.61, "Hf": 18.62, "O": 67.9, "Ta": 8.99, "Zr": 2.89}, "method": "One cell of this glass, which learned potentials quenched from the melt and DFT then relaxed. One cell's values scatter about the glass's. Springs kept the hot anions from pairing. So fast a quench leaves more disorder than a real glass has, and the composition may really crystallise or unmix. VASP then calculated the cells in r²SCAN+rVV10 at one k-point, without spin. A cell counts as relaxed if no force is over 0.15 eV/Å. A learned potential proposes how the ions follow a strain or a field, and directions in which it slides are pinned. That can leave one cell's modulus a fifth too high. The moduli are Voigt's averages, an upper bound. Neighbours are counted within 1.32 times the cation's usual distance to its three nearest anions, and their means are over the cations. The mean bond length averages each kind of bond's median. The formation energy is from the elements' crystals and molecules, whose runs had their own cutoff and k-meshes, with no correction. The electrons' responses are plain r²SCAN's. The spectrum is of independent electrons on a finer mesh, with the empty bands raised by HSE06's shift. Tauc's line is fitted where α is 30,000 to 200,000 per cm, and no gap is given where it ends well below the cells' lowest transitions. The index is at 633 nm, from ε∞ in a finite field, with that spectrum's dispersion.", "check_against_measurements": {"summary": "Against measurements on dense films and bulk glasses of oxides and oxynitrides, this method's mean error, and its root-mean-square error in a change, were: density 1% low and 5% (45 cases); Young's modulus 18% low and 21% (29 cases); index 1% high and 3% (34 cases); dielectric constant κ 3% low and 37% (76 cases); Tauc gap 13% low and 23% (31 cases, and 1 with no value). Over amorphous materials of all sorts, they were 1% high and 2% for 50 bond lengths, and 1% high and 13% for 53 coordination numbers. No formation energy or thermal conductivity was compared.", "properties": {"density": {"bar": "met", "least_change_taken_as_resolved": "12%"}, "Young's modulus": {"bar": "missed, with an error in a change of 21% (23% among films), against a bar of 11% and 64% for predicting no change", "least_change_taken_as_resolved": "26%"}, "refractive index": {"bar": "missed, with an error in a change of 4.1% among films, against a bar of 3.5% and 19% for predicting no change", "least_change_taken_as_resolved": "7%"}, "dielectric constant κ": {"bar": "missed, with an error in a change of 37% (45% among films), against a bar of 15% and 90% for predicting no change", "least_change_taken_as_resolved": "57%"}, "Tauc gap": {"bar": "missed, with an error in a change of 23%, against a bar of 9% and 39% for predicting no change", "least_change_taken_as_resolved": "26%"}, "mean bond length": {"bar": "missed, with an error in a change of 2.7% among films, against a bar of 2% and 22% for predicting no change", "least_change_taken_as_resolved": "4%"}, "mean coordination number": {"bar": "missed, with an error in a change of 13% (15% among films), against a bar of 10% and 69% for predicting no change", "least_change_taken_as_resolved": "17%"}}}, "atoms_in_the_cell": {"Al": 1, "Hf": 18, "O": 66, "Ta": 9, "Zr": 3}, "density_g_per_cm3": 8.284, "youngs_modulus_gpa": 101.673, "mean_coordination": 6.065, "mean_bond_length_angstrom": 2.057, "formation_energy_ev_per_atom": -3.463, "bulk_modulus_gpa": 103.368, "shear_modulus_gpa": 38.049, "failures": [], "structure_from_the_learned_potential": {"cubic_cell_side_angstrom": 10.771, "positions_angstrom": {"Al": [[4.27, 1.418, 9.088]], "Hf": [[7.991, 3.838, 3.551], [2.174, 6.821, 4.124], [9.997, 6.795, 2.092], [4.767, 8.385, 3.044], [8.157, 4.654, 10.724], [5.561, 5.946, 5.43], [3.113, 0.599, 1.192], [2.137, 7.05, 8.457], [10.435, 7.333, 6.051], [8.128, 4.53, 7.213], [5.397, 2.815, 6.666], [7.388, 8.514, 5.254], [6.384, 10.62, 0.553], [5.611, 3.047, 1.149], [9.304, 7.453, 9.186], [9.509, 0.973, 4.668], [6.377, 0.682, 4.019], [10.642, 1.849, 8.472]], "O": [[1.335, 4.1, 0.866], [6.485, 8.792, 1.714], [5.3, 0.947, 7.773], [9.8, 3.069, 4.627], [3.794, 8.492, 7.824], [9.955, 8.947, 10.337], [4.533, 6.96, 1.443], [7.237, 2.74, 7.764], [7.593, 3.519, 1.531], [0.625, 0.023, 5.044], [3.623, 2.46, 2.063], [8.29, 10.63, 1.141], [2.948, 0.118, 6.674], [10.352, 1.016, 10.324], [10.353, 0.381, 2.875], [5.893, 4.794, 7.471], [6.402, 7.134, 4.021], [5.226, 6.644, 9.524], [6.892, 9.709, 7.033], [4.963, 1.436, 10.708], [2.704, 8.561, 3.048], [1.123, 6.389, 2.375], [5.371, 9.242, 10.146], [4.156, 3.03, 8.379], [8.069, 10.337, 4.571], [9.902, 6.065, 0.208], [4.257, 1.767, 4.922], [4.024, 7.135, 4.761], [9.553, 5.472, 6.096], [2.013, 8.656, 9.65], [1.253, 8.337, 7.163], [4.146, 4.369, 0.182], [1.281, 3.281, 8.968], [0.782, 8.262, 4.533], [2.916, 0.444, 9.632], [8.035, 1.838, 3.563], [9.147, 8.104, 7.344], [5.644, 9.617, 4.379], [5.643, 3.752, 3.15], [1.068, 2.127, 6.584], [7.393, 6.277, 0.962], [6.68, 1.527, 5.768], [8.247, 5.621, 8.861], [0.234, 6.161, 8.522], [6.37, 3.944, 10.112], [4.383, 10.071, 1.717], [3.355, 5.522, 8.014], [1.244, 5.827, 5.603], [7.34, 0.407, 9.484], [2.462, 0.416, 3.445], [9.208, 5.274, 3.001], [10.428, 8.772, 2.188], [9.146, 0.911, 6.97], [7.109, 4.466, 5.311], [6.4, 7.241, 6.673], [7.41, 8.002, 9.65], [9.068, 7.732, 4.632], [4.356, 4.244, 5.488], [1.983, 3.03, 4.509], [6.071, 1.225, 2.085], [3.145, 5.12, 3.229], [1.992, 6.105, 10.288], [0.574, 0.008, 8.156], [9.712, 3.57, 10.066], [1.371, 10.41, 1.274], [9.814, 3.433, 7.427]], "Ta": [[2.221, 1.148, 5.321], [7.363, 0.734, 7.67], [4.741, 4.824, 9.054], [3.769, 3.392, 3.787], [0.557, 4.616, 10.017], [2.154, 9.9, 8.26], [10.083, 10.399, 0.755], [6.124, 7.503, 0.361], [1.019, 9.791, 3.275]], "Zr": [[5.704, 8.494, 8.246], [0.289, 3.967, 5.857], [2.78, 5.496, 1.204]]}}, "structure_relaxed_by_dft": {"cubic_cell_side_angstrom": 10.75, "positions_angstrom": {"Al": [[4.245, 1.41, 9.076]], "Hf": [[7.98, 3.816, 3.548], [2.158, 6.806, 4.092], [9.9, 6.798, 2.098], [4.762, 8.357, 3.048], [8.164, 4.661, 10.735], [5.535, 5.93, 5.437], [3.119, 0.6, 1.207], [2.165, 7.045, 8.408], [10.411, 7.308, 6.01], [8.1, 4.535, 7.201], [5.385, 2.809, 6.668], [7.402, 8.475, 5.248], [6.375, 10.605, 0.569], [5.593, 3.049, 1.141], [9.29, 7.446, 9.145], [9.501, 0.973, 4.661], [6.366, 0.653, 4.017], [10.598, 1.859, 8.459]], "O": [[1.312, 4.107, 0.849], [6.485, 8.782, 1.736], [5.291, 0.931, 7.78], [9.778, 3.056, 4.612], [3.787, 8.473, 7.811], [9.917, 8.936, 10.315], [4.556, 6.928, 1.459], [7.221, 2.737, 7.749], [7.572, 3.51, 1.534], [0.63, 0.009, 5.029], [3.609, 2.471, 2.051], [8.271, 10.604, 1.163], [2.938, 0.139, 6.691], [10.339, 1.032, 10.321], [10.336, 0.391, 2.86], [5.89, 4.786, 7.462], [6.402, 7.088, 4.024], [5.214, 6.637, 9.529], [6.885, 9.69, 7.016], [4.946, 1.431, 10.693], [2.693, 8.537, 3.022], [1.085, 6.392, 2.352], [5.37, 9.202, 10.161], [4.149, 3.025, 8.375], [8.077, 10.3, 4.568], [9.907, 6.061, 0.189], [4.234, 1.754, 4.903], [4.011, 7.117, 4.737], [9.524, 5.457, 6.059], [2.005, 8.626, 9.63], [1.231, 8.334, 7.142], [4.122, 4.361, 0.184], [1.28, 3.28, 8.926], [0.78, 8.252, 4.524], [2.891, 0.444, 9.622], [7.999, 1.823, 3.583], [9.09, 8.076, 7.273], [5.66, 9.561, 4.393], [5.629, 3.759, 3.14], [1.037, 2.114, 6.575], [7.486, 6.336, 1.005], [6.639, 1.494, 5.77], [8.236, 5.612, 8.862], [0.235, 6.155, 8.484], [6.362, 3.972, 10.108], [4.386, 10.044, 1.747], [3.397, 5.536, 7.934], [1.244, 5.825, 5.594], [7.324, 0.408, 9.478], [2.465, 0.419, 3.434], [9.242, 5.203, 2.973], [10.428, 8.761, 2.173], [9.129, 0.923, 6.94], [7.088, 4.448, 5.303], [6.392, 7.22, 6.677], [7.399, 7.981, 9.613], [9.061, 7.672, 4.537], [4.348, 4.224, 5.485], [1.972, 3.021, 4.51], [6.051, 1.228, 2.092], [3.132, 5.112, 3.221], [2.032, 6.076, 10.214], [0.534, 0.008, 8.155], [9.687, 3.558, 10.037], [1.379, 10.392, 1.267], [9.785, 3.444, 7.416]], "Ta": [[2.209, 1.151, 5.313], [7.347, 0.731, 7.655], [4.727, 4.821, 9.056], [3.77, 3.388, 3.782], [0.544, 4.632, 9.96], [2.121, 9.886, 8.242], [10.072, 10.389, 0.77], [6.129, 7.491, 0.378], [1.029, 9.761, 3.259]], "Zr": [[5.706, 8.484, 8.234], [0.287, 3.964, 5.841], [2.726, 5.491, 1.203]]}}, "run_times": ["melt and quench on the learned potential PET-MAD-S 1.6 (with VASP's single points, to correct its pressure), 6 runs (96 to 100 atoms): 3,994 to 6,217 s each on 4 vCPUs (AMD EPYC, Intel Xeon).", "r²SCAN+rVV10 relaxation in VASP, 6 runs (96 to 100 atoms): 248 to 833 s each on 16 vCPUs (AMD EPYC, Intel Xeon).", "r²SCAN response to a field in VASP, 4 runs (96 to 100 atoms): 869 to 1,505 s each on 16 vCPUs (AMD EPYC, Intel Xeon).", "r²SCAN+rVV10 force constants in VASP, 4 runs (96 to 100 atoms): 396 to 1,139 s each on 16 vCPUs (AMD EPYC, Intel Xeon).", "r²SCAN+rVV10 elastic constants in VASP, with no result, 2 runs: 1,178 to 1,482 s each on 16 vCPUs (Intel Xeon).", "HSE06 levels in VASP, 4 runs (96 to 100 atoms): 171 to 218 s each on 16 vCPUs (AMD EPYC, Intel Xeon).", "r²SCAN optical spectrum in VASP, 4 runs (96 to 100 atoms): 606 to 792 s each on 16 vCPUs (AMD EPYC, Intel Xeon).", "r²SCAN+rVV10 elastic constants in VASP, 4 runs (96 to 100 atoms): 997 to 1,301 s each on 16 vCPUs (Intel Xeon)."]}